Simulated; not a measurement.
{"material": "Os(0001) on Ta₂C(0001) (anti-CdI₂ structure)", "family": "metal films on conducting carbides and nitrides", "design": {"metal": "Os(0001)", "substrate": "Ta2C(0001)"}, "interface": "Os(0001) on Ta₂C(0001) (anti-CdI₂ structure)", "metal_structure": "hcp", "model": "A clean film on a clean face, at 0 K. It is strained to a common cell with at least six of its atoms to a layer, and never to a smaller one or a multiple of that, even where the two lattices match, so it usually meets the face at many different sites. The work of adhesion is the work to part them, or twice the metal's surface energy if that is less. The contact angle follows from it by the Young–Dupré equation.", "method": "r²SCAN+rVV10 with PAW at 450 eV, in the DFT code. The learned potential PET-MAD searched for the face's reconstruction and the film's placing, and DFT relaxed the lowest that it found, with the ceramic's lower half held and the film's outer layers rigid. There is no dipole correction. Each material's crystal and surface energy, and an insulator's band edges, were calculated once beforehand, and aren't among this design's timed runs.", "check_against_measurements": {"summary": "The work of adhesion was compared with published wetting, mostly read at second hand (Samsonov 1980, Xiao 1996, Nicholas 1998, Frage 2002, and others). Nearly all is of liquid drops, whose works were divided by 0.78, the median ratio of the liquids' measured tensions to the calculated surface energies. Only six pairs on these crystals were scored, too few for a verdict. Changes between Ag, Cu, Co and Ni on TiN were 0.89 J/m² off, against 1.68 for predicting none. The one change of substrate was 2.7 J/m² off, against a single doubtful angle for Co on ZrN, so the least change is supported only for a change of metal. On TiN and TiC, Ag, Cu, Co and Sn came out 0.5 to 1.2 J/m² too high. Pairs that reacted in the laboratory or were disputed were left out, though some are allowed here, such as Co on TiC. The angle was not scored, and the height is unchecked. Those six are all on the rock salt structure. Two that were found later, Cu on Mo₂C and Ag on Ti₂SnC, were missed by 0.1 and 0.2 J/m². The second was calculated to wet fully, so its value is just twice silver's surface energy. The other structures are unchecked, as are films of Sb, Bi and compounds.", "properties": {"work of adhesion": {"bar": "missed, with an error in a change of 1.30 J/m² where at most 0.45 was allowed, on 4 independent changes where 8 were needed", "least_change_taken_as_resolved": "1.5 J/m²"}}}, "work_of_adhesion_J_per_m2": 6.37, "work_to_part_J_per_m2": 6.37, "work_to_part_before_sides_relax_J_per_m2": 6.7, "work_to_part_by_PET_MAD_J_per_m2": 5.56, "given_back_as_sides_relax_J_per_m2": {"film": 0.23, "ceramic": 0.11}, "contact_angle_degrees": 42, "metal_surface_energy_J_per_m2": 3.64, "ceramic_surface_energy_mean_of_both_faces_J_per_m2": 3.41, "first_layer_above_highest_ceramic_atom_angstrom": 2.33, "first_layer_to_nearest_ceramic_atom": {"Os–Ta": {"least_angstrom": 2.53, "mean_angstrom": 2.65, "film_atoms": 9, "film_atoms_near_the_least": 9, "near_means_within_angstrom": 0.35}, "Os–C": {"least_angstrom": 3.67, "mean_angstrom": 3.79, "film_atoms": 9, "film_atoms_near_the_least": 9, "near_means_within_angstrom": 0.35}}, "in_the_top_angstrom_of_a_cell_of_the_bare_face": "1 Ta", "area_angstrom2": 58.4, "film_principal_strains": [0.0022, 0.0022], "angle_as_laid_between_film_shortest_in_plane_bond_and_face_shortest_repeat_degrees": 19.1, "k_mesh": [4, 4, 1], "crystals": ["Ta₂C is indexed in P-3m1, with a = 3.103 Å, c = 4.933 Å, as DFT relaxed it. It started from the Crystallography Open Database's entry 8101059, which PET-MAD relaxed first."], "structure_relaxed_by_PET_MAD": {"cell_angstrom": [[1.551, -8.061, 0.0], [7.757, -2.687, 0.0], [0.0, 0.0, 27.258]], "elements": ["Ta", "Ta", "Ta", "Ta", "Ta", "Ta", "Ta", "C", "C", "C", "C", "C", "C", "C", "Ta", "Ta", "Ta", "Ta", "Ta", "Ta", "Ta", "Ta", "Ta", "Ta", "Ta", "Ta", "Ta", "Ta", "C", "C", "C", "C", "C", "C", "C", "Ta", "Ta", "Ta", "Ta", "Ta", "Ta", "Ta", "Os", "Os", "Os", "Os", "Os", "Os", "Os", "Os", "Os", "Os", "Os", "Os", "Os", "Os", "Os", "Os", "Os", "Os", "Os", "Os", "Os", "Os", "Os", "Os", "Os", "Os", "Os", "Os", "Os", "Os", "Os", "Os", "Os", "Os", "Os", "Os"], "positions_angstrom": [[6.207, -7.166, 5.5], [3.104, -7.166, 5.5], [4.656, -4.479, 5.5], [1.553, -4.479, 5.5], [3.104, -1.792, 5.5], [7.758, -4.479, 5.5], [7.758, -9.854, 5.5], [7.758, -8.062, 6.71], [4.655, -8.062, 6.71], [6.206, -5.375, 6.71], [3.104, -5.375, 6.71], [4.655, -2.688, 6.71], [1.552, -2.688, 6.71], [0.001, -0.0, 6.71], [4.654, -6.27, 7.956], [1.551, -6.27, 7.956], [3.103, -3.583, 7.956], [7.757, -6.27, 7.956], [1.551, -0.896, 7.956], [6.206, -3.583, 7.956], [6.206, -8.957, 7.956], [6.204, -7.146, 10.392], [3.103, -7.162, 10.383], [4.668, -4.464, 10.401], [1.538, -4.484, 10.392], [3.104, -1.805, 10.401], [7.772, -4.48, 10.391], [7.741, -9.842, 10.401], [7.724, -8.061, 11.671], [4.629, -8.054, 11.609], [6.221, -5.342, 11.668], [3.113, -5.395, 11.609], [4.659, -2.684, 11.692], [1.571, -2.713, 11.67], [9.328, -10.722, 11.611], [4.676, -6.272, 12.902], [1.545, -6.238, 12.903], [3.124, -3.679, 12.891], [7.757, -6.265, 12.924], [1.537, -0.914, 12.906], [6.296, -3.523, 12.892], [6.108, -8.917, 12.891], [6.196, -6.595, 15.235], [3.544, -5.633, 15.263], [8.824, -7.406, 15.234], [5.564, -3.904, 15.335], [3.085, -2.835, 15.329], [8.202, -4.723, 15.232], [6.805, -9.28, 15.344], [4.162, -8.278, 15.27], [9.311, -10.182, 15.272], [7.741, -6.238, 17.418], [5.14, -5.385, 17.436], [2.567, -4.416, 17.43], [7.195, -3.569, 17.432], [4.634, -2.655, 17.46], [2.019, -1.726, 17.437], [8.303, -8.915, 17.439], [5.699, -8.041, 17.431], [3.086, -7.133, 17.42], [6.188, -6.537, 19.603], [3.603, -5.641, 19.603], [8.774, -7.433, 19.603], [5.671, -3.85, 19.603], [3.086, -2.954, 19.603], [8.257, -4.746, 19.603], [6.706, -9.224, 19.603], [4.12, -8.328, 19.603], [9.291, -10.12, 19.603], [7.74, -6.239, 21.758], [5.154, -5.343, 21.758], [2.568, -4.447, 21.758], [7.223, -3.551, 21.758], [4.637, -2.656, 21.758], [2.051, -1.76, 21.758], [8.257, -8.926, 21.758], [5.671, -8.03, 21.758], [3.086, -7.134, 21.758]]}, "structure_relaxed_by_DFT": {"cell_angstrom": [[1.551, -8.061, 0.0], [7.757, -2.687, 0.0], [0.0, 0.0, 27.258]], "elements": ["Ta", "Ta", "Ta", "Ta", "Ta", "Ta", "Ta", "C", "C", "C", "C", "C", "C", "C", "Ta", "Ta", "Ta", "Ta", "Ta", "Ta", "Ta", "Ta", "Ta", "Ta", "Ta", "Ta", "Ta", "Ta", "C", "C", "C", "C", "C", "C", "C", "Ta", "Ta", "Ta", "Ta", "Ta", "Ta", "Ta", "Os", "Os", "Os", "Os", "Os", "Os", "Os", "Os", "Os", "Os", "Os", "Os", "Os", "Os", "Os", "Os", "Os", "Os", "Os", "Os", "Os", "Os", "Os", "Os", "Os", "Os", "Os", "Os", "Os", "Os", "Os", "Os", "Os", "Os", "Os", "Os"], "positions_angstrom": [[6.207, -7.166, 5.5], [3.104, -7.166, 5.5], [4.656, -4.479, 5.5], [1.553, -4.479, 5.5], [3.104, -1.792, 5.5], [7.758, -4.479, 5.5], [7.758, -9.854, 5.5], [7.758, -8.062, 6.71], [4.655, -8.062, 6.71], [6.206, -5.375, 6.71], [3.104, -5.375, 6.71], [4.655, -2.688, 6.71], [1.552, -2.688, 6.71], [0.001, -0.0, 6.71], [4.654, -6.27, 7.956], [1.551, -6.27, 7.956], [3.103, -3.583, 7.956], [7.757, -6.27, 7.956], [1.551, -0.896, 7.956], [6.206, -3.583, 7.956], [6.206, -8.957, 7.956], [6.203, -7.149, 10.415], [3.102, -7.165, 10.416], [4.665, -4.469, 10.425], [1.539, -4.487, 10.415], [3.104, -1.804, 10.425], [7.772, -4.482, 10.415], [7.744, -9.846, 10.426], [7.722, -8.067, 11.672], [4.624, -8.052, 11.613], [6.214, -5.341, 11.67], [3.109, -5.401, 11.613], [4.656, -2.685, 11.7], [1.574, -2.711, 11.672], [9.33, -10.725, 11.615], [4.684, -6.28, 12.922], [1.544, -6.23, 12.923], [3.12, -3.688, 12.91], [7.756, -6.267, 12.922], [1.525, -0.918, 12.924], [6.294, -3.518, 12.909], [6.101, -8.915, 12.91], [6.199, -6.604, 15.207], [3.546, -5.648, 15.248], [8.826, -7.414, 15.206], [5.568, -3.905, 15.302], [3.101, -2.845, 15.297], [8.209, -4.733, 15.205], [6.806, -9.301, 15.306], [4.16, -8.283, 15.251], [9.324, -10.188, 15.253], [7.746, -6.248, 17.398], [5.154, -5.377, 17.419], [2.57, -4.433, 17.416], [7.21, -3.577, 17.417], [4.64, -2.666, 17.44], [2.037, -1.752, 17.42], [8.288, -8.928, 17.421], [5.699, -8.048, 17.416], [3.092, -7.144, 17.398], [6.193, -6.546, 19.54], [3.607, -5.65, 19.54], [8.778, -7.442, 19.54], [5.676, -3.859, 19.54], [3.09, -2.963, 19.54], [8.261, -4.755, 19.54], [6.71, -9.233, 19.54], [4.124, -8.338, 19.54], [9.296, -10.129, 19.54], [7.744, -6.248, 21.695], [5.158, -5.352, 21.695], [2.573, -4.456, 21.695], [7.227, -3.56, 21.695], [4.641, -2.665, 21.695], [2.056, -1.769, 21.695], [8.261, -8.935, 21.695], [5.676, -8.039, 21.695], [3.09, -7.143, 21.695]]}, "run_times": ["search of a film's placings with PET-MAD (78 atoms): 44 s on 16 vCPUs (AMD EPYC).", "r²SCAN+rVV10 relaxation of a slab, 5 runs (36 to 78 atoms): 75 to 205 s each on 16 vCPUs (AMD EPYC, Intel Xeon)."]}